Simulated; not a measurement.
{"title": "Self-diffusion of Ta in TaC, by Ta vacancies", "series": ["Guests in TaC, on the Ta site"], "method": "Plane-wave PAW DFT in our DFT code, in a neutral periodic cell of the ideal crystal, of fixed size, at 0 K, with no zero-point energy or spin–orbit coupling. The learned potential PET-OMat-S 1.0 proposed starting structures, and gives none of the values. r²SCAN relaxed them with quicker settings: a 2×2×2 k-mesh, a smearing of 0.2 eV, coarser grids, larger cores for a host's late metals, and plane waves that fade out around 390 eV. r²SCAN's energies are single points at those structures, on a 5×5×5 mesh (interpolated from a coarser one) with that cutoff at 390 eV and a search for lower electronic and magnetic states, and are extrapolated from a smearing of 0.1 eV to none. PBEsol, RPBE and optB86b-vdW gave single points on the coarse mesh, with spin only where r²SCAN has moments and with those structures stretched to each one's own lattice, and take r²SCAN's correction for the mesh. Tantalum has 13 valence electrons.", "search": "The potential found 13 forms and tried 110 paths between them. r²SCAN then made 18 relaxations, screened the saddles that could matter by single points, and made 6 climbing-image elastic bands, from bent starts. No saddle's vibrations were calculated. The search allows one vacancy, within 5.7 Å of the guest, and at most one host atom on a wrong site, so it leaves out clusters of vacancies. This is diffusion through the perfect lattice, while in a real film grain boundaries are often much faster.", "definitions": "The guest is one marked atom of the host's. The migration barrier is the highest saddle of the lowest path found on which the guest can travel without end, over the defect's lowest form. The activation energy also has the cost of making the vacancy. A removed host atom goes to a reservoir at either of two limits. Each is where the host meets that pure element (body-centred cubic Ta; diamond) or, if that comes first, where the other element's vacancies cost nothing. Each method has its own limits, which are named as in r²SCAN. These are outer bounds, which ignore antisites, the host's other compounds and any that the guest would form. A relaxation volume is by how much the defect would swell a free crystal, and directions are on the conventional cell's three axes.", "known_errors": "Against measurements, the main method's activation energies with equilibrium vacancies, taken at a pure element's chemical potential or midway between the two and not at these records' narrower limits, were 51% off on average (2.25 eV, and at worst 101% too high, for Mo in MoSi₂) for 10 cases in TiC, ZrC, NbC, NiAl, MoSi₂, TiSi₂, CoSi₂ and TiN, and 9 were too high. That misses our mark for the values. The other functionals erred alike. The cell's size and the search's limits explain a part. The rest, which wasn't tested, is probably that real samples are off stoichiometry, and diffuse by clusters of defects or along boundaries. So diffusion in a real film may be many decades faster. The barrier wasn't checked apart from the other terms. In tests, a final mesh 1.6 times as dense moved 9 barriers by 0.01 eV on average (0.4% of their size, and 0.03 eV at most), and 21 vacancies' formation energies by 0.03 eV on average (1.4% of their size, and 0.13 eV at most). Cells of twice the size moved 14 barriers by 0.09 eV on average (3.0% of their size, and 0.39 eV at most), and 12 vacancies' formation energies by 0.07 eV on average (2.3% of their size, and 0.29 eV at most). VASP in our DFT code's place moved 7 barriers by 0.01 eV on average (0.3% of their size, and 0.02 eV at most), and 4 vacancies' formation energies by 0.01 eV on average (0.3% of their size, and 0.02 eV at most). The search can miss a lower path or form. Of 53 routes that a test searched again, twice as hard and with other potentials, 4 ended with a saddle or a resting form over 0.1 eV lower, and 2 with one that much higher, by up to 23% of the barrier. ", "host": {"name": "TaC", "structure": "rock salt", "space_group": "Fm-3m (225)", "r²SCAN lattice constants, Å": [4.462, 4.462, 4.462], "r²SCAN bulk modulus, GPa": 336, "supercell": "128 sites, at least 12.62 Å from their images", "formation energy, eV per atom": {"r²SCAN": -0.74, "PBEsol": -0.68, "RPBE": -0.65, "optB86b-vdW": -0.7}, "r²SCAN mean Bader charges, e": {"Ta": 2.01, "C": -2.01}, "r²SCAN chemical potentials, in eV from the pure elements'": {"Ta-rich (where C vacancies cost nothing)": {"Ta": -0.85, "C": -0.63}, "C-rich": {"Ta": -1.48, "C": 0.0}}}, "values": {"migration barrier, eV": {"r²SCAN": 5.42, "PBEsol": 5.7, "RPBE": 5.27, "optB86b-vdW": 5.51}, "vacancy's formation energy, eV": {"against pure Ta": {"r²SCAN": 3.47, "PBEsol": 4.17, "RPBE": 3.37, "optB86b-vdW": 3.87}, "Ta-rich (where C vacancies cost nothing)": {"r²SCAN": 2.62, "PBEsol": 3.23, "RPBE": 2.48, "optB86b-vdW": 3.07}, "C-rich": {"r²SCAN": 1.99, "PBEsol": 2.81, "RPBE": 2.07, "optB86b-vdW": 2.47}}, "activation energy with equilibrium vacancies, eV": {"Ta-rich (where C vacancies cost nothing)": {"r²SCAN": 8.04, "PBEsol": 8.93, "RPBE": 7.75, "optB86b-vdW": 8.58}, "C-rich": {"r²SCAN": 7.41, "PBEsol": 8.5, "RPBE": 7.34, "optB86b-vdW": 7.98}}, "directions": "That barrier is for travel in all three dimensions.", "agreement": "r²SCAN, PBEsol, RPBE and optB86b-vdW put the migration barrier from 5.27 to 5.70 eV, a spread of 8% of r²SCAN's value."}, "rates": {"about": "Each is log₁₀ of a rate in s⁻¹, as ν exp(−E/kT) with that functional's energy. ν is 3.9 THz, the frequency in a sine-shaped well of the limiting hop's r²SCAN height, length and mass. That leaves out the entropy and the number of equivalent hops, which can add two or more decades, and an error of 0.1 eV is 0.75 decades at 400 °C.", "one vacancy's passages over the highest saddle": {"100 °C": {"r²SCAN": -60.6, "PBEsol": -64.4, "RPBE": -58.6, "optB86b-vdW": -61.8}, "400 °C": {"r²SCAN": -28.0, "PBEsol": -30.1, "RPBE": -26.9, "optB86b-vdW": -28.6}, "800 °C": {"r²SCAN": -12.9, "PBEsol": -14.2, "RPBE": -12.2, "optB86b-vdW": -13.3}}}, "the lowest form, in r²SCAN": {"form": "The guest is on a site of Ta, 0.0 Å from its centre. Empty site: Ta (5.5 Å from the guest).", "guest's nearest atoms' distances, Å": {"C": [2.23, 2.23, 2.23, 2.23, 2.23, 2.23]}, "guest's Bader charge, e": 2.02, "guest's Bader volume, Å³": 10.7, "guest's moment, μB": 0.0, "relaxation volume, Å³": -2.3, "atoms around the guest (x y z from it, Å)": "C 0.00 0.00 2.23; C 0.00 -2.23 0.00; C 0.00 0.00 -2.23; C 2.23 0.00 0.00; C -2.23 0.00 0.00; C 0.00 2.23 0.00; Ta 0.00 -2.22 2.23; Ta -2.23 0.00 2.23; Ta 2.23 -2.23 0.00; Ta -2.23 -2.23 0.00; Ta 0.00 -2.23 -2.23; Ta -2.23 2.23 0.00; Ta -2.23 0.00 -2.24; Ta 2.23 0.01 -2.24; Ta 2.23 2.23 -0.06; Ta 0.01 2.23 -2.24; Ta 2.22 0.06 2.28; Ta 0.05 2.23 2.28"}, "the highest saddle, in r²SCAN": {"on a hop in which": "an atom of Ta moves 3.0 Å", "that atom's nearest atoms' distances, Å": {"C": [1.97, 1.97, 2.22, 2.24]}, "guest's nearest atoms' distances, Å": {"C": [2.15, 2.19, 2.22, 2.25, 2.28, 2.29]}, "guest's Bader charge, e": 2.04, "guest's Bader volume, Å³": 10.8, "guest's moment, μB": 0.0, "relaxation volume, Å³": 5.7, "atoms around the guest (x y z from it, Å)": "C 2.15 0.01 -0.10; C -0.04 0.02 2.19; C -0.07 -2.22 -0.05; C -0.08 2.24 -0.07; C -0.07 0.00 -2.28; C -2.29 0.01 -0.04; Ta 2.15 -2.19 -0.02; Ta 0.00 -2.17 2.17; Ta 2.15 2.20 -0.13; Ta -0.08 2.22 2.19; Ta 2.14 0.01 -2.34; Ta -2.26 0.00 -2.25; Ta -2.29 -2.22 -0.05; Ta -0.08 -2.23 -2.28; Ta -2.35 0.00 2.17; Ta -2.31 2.24 -0.08; Ta -0.07 2.24 -2.32"}, "path": {"about": "Energies here are r²SCAN's with the quicker settings, over form A, which is the lowest with the final ones. These hops can be repeated without end, and each round advances the guest by 1.58 Å along [1 -1 0] on average.", "forms": {"A": {"energy, eV": 0.0, "form": "The guest is on a site of Ta, 0.0 Å from its centre. Empty site: Ta (5.5 Å from the guest)."}, "B": {"energy, eV": 0.0, "form": "The guest is on a site of Ta, 0.08 Å from its centre. Empty site: Ta (3.1 Å from the guest)."}}, "hops": [{"from": "A", "to": "B", "in which": "an atom of Ta moves 3.0 Å", "top, eV": 5.21}, {"from": "B", "to": "B", "in which": "the guest moves 3.0 Å", "top, eV": 5.21}, {"from": "B", "to": "A", "in which": "an atom of Ta moves 3.0 Å", "top, eV": 5.21}]}, "run_times": ["r²SCAN relaxation of the perfect supercell, in our DFT code (128 atoms): 65 s on 16 vCPUs (AMD EPYC).", "r²SCAN single points at the full cutoff, on the fine mesh with a search for lower electronic states, and on the coarse mesh, in our DFT code, 5 runs (127 to 128 atoms): 639 to 924 s each on 16 vCPUs (AMD EPYC).", "single points in PBEsol, RPBE, optB86b-vdW, in our DFT code, 3 runs (127 to 128 atoms): 100 to 338 s each on 8 vCPUs (AMD EPYC).", "relaxations of a reference crystal or molecule in each functional, in our DFT code, 6 runs (1 to 8 atoms): 4 to 12 s each on 8 vCPUs (AMD EPYC).", "a search for forms and paths with the learned potential PET-OMat-S 1.0, which only proposes structures (127 atoms): 1,307 s on 8 vCPUs (AMD EPYC).", "a stretch of the search for the lowest path, which is many r²SCAN relaxations and elastic bands, in our DFT code, 2 runs (127 atoms): 5 to 3,225 s each on 16 vCPUs (AMD EPYC).", "a search for single sites' forms with the learned potential PET-OMat-S 1.0, which only proposes structures (127 atoms): 352 s on 4 vCPUs (Intel Xeon).", "r²SCAN relaxations of one site, in our DFT code (127 atoms): 320 s on 8 vCPUs (AMD EPYC)."]}